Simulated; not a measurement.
{"formula": "CuAlO2", "space_group": "P6_3/mmc", "property": "point defect", "of": {"defect": "N on O's site"}, "method": {"name": "r²SCAN supercell at one k-point, searched from several starting structures in PBEsol, corrected for its size, and set against HSE06's band edges", "program": "VASP 6.6.1, with our DFT code for the band edges and the permittivity, and pydefect 0.10.1 for the correction", "known_error": "Twenty-four acceptors' levels were 0.26 eV from measured ones on average, and mostly too deep, and localised holes were up to 0.8 eV too deep; formation energies were 0.5 eV off for Schottky and Frenkel pairs, nearly all in halides, and a like calculation of neutral oxygen vacancies was 0.8 eV off."}, "notes": ["Charges from +1 to −1 were calculated, in a supercell of 96 atoms whose images lie 9.9 Å apart. There, at one mean-value k-point, away from Γ, VASP relaxed eight defect structures with PBEsol, and then, with r²SCAN, the best at each charge that the defect held. A relaxation stops, often at its first step in the second functional, once it is predicted to gain under 4 meV more in the first or 8 meV in the second, and that gain is counted. One that runs out of steps may have up to 50 meV left. The size correction (after Kumagai and Oba) uses a static permittivity of 6.7 to 10.2 by axis.", "N₂ and O₂ are taken as no richer than at 1000 K and 1 bar, and all else is at 0 K.", "The remaining notes are on the crystal's structure and ground state.", "r²SCAN puts Cu's and Ag's filled d levels too high, so such a compound's gap is typically 0.8 to 1.5 eV too narrow, and can close."], "caution": "Some of these results are doubtful; see the notes after them.", "values": {"host_band_gap_eV": 3.49, "stable_charges": [0, -1], "further_charges_may_be_stable": true, "transition_levels": [{"charges": "0/-1", "above_valence_band_eV": 0.83, "below_conduction_band_eV": 2.66, "kind": "hole localised at the defect"}], "formation_energy_with_fermi_level_at_valence_band_top_eV": {"0": 4.15, "-1": 4.99}, "formation_energy_with_fermi_level_in_mid_gap_eV": 3.24, "growth_for_these_energies": {"favours_the_defect": "most", "chemical_potentials_from_elements_at_0_K_eV": {"N": -1.03, "O": -1.76}, "in_equilibrium_with": ["elemental Cu", "N₂ gas at 1000 K and 1 bar", "solid Al₂O₃ from the Materials Project"]}, "unpaired_electrons": {"0": 1, "-1": 0}}, "structure": {"cell": {"a": 2.845, "c": 11.295}, "sites": [["Cu", "2c", "1/3", "2/3", 0.25], ["Al", "2a", 0, 0, 0], ["O", "4f", "1/3", "2/3", 0.0853]], "relaxed_in": "r²SCAN", "starting_structure": "a measured one from the Crystallography Open Database"}, "ground_state": {"method": "r²SCAN", "program": "our DFT code", "energy_above_hull_meV_per_atom": 0, "magnetic_order": "none"}, "notes_on_the_results": {"notes": ["Aligned by the mean electrostatic potential, HSE06's valence-band top lies 0.86 eV below r²SCAN's, and its conduction-band bottom 0.35 eV above r²SCAN's, whose gap is 2.28 eV with the supercell's settings. Unless it is said below, a deep level stays put while those edges move, so its depth changes by that edge's shift.", "At the level (0/−1) the hole is localised on a single Cu (one with 1 N and 1 O neighbours). Its energy is taken from the orbital that it empties, in the distorted cell with that orbital filled, since r²SCAN would spread it out, and moves with the valence-band top from r²SCAN to HSE06. In our tests holes that spread this far over their neighbours came out 0.2 to 0.3 eV too deep in a cell of the usual size. It isn't known whether the defect can turn positive, since no starting structure put a second hole into the first one's distortion.", "At a charge of −1, it has 1 Cu at 1.81 Å and 3 Al at 1.88 Å, where O had 1 Cu at 1.86 Å and 3 Al at 1.90 Å. At a charge of 0 the defect has the localised hole. 30% of its orbital is on one Cu, with 21% in all on two more Cu nearby. The first Cu's bond to N, of 1.81 Å, shortens by 0.02 Å, and its bond to O, of 1.88 Å, shortens by 0.01 Å.", "The following capture's numbers are only for information, and aren't settled, since the carrier is loosely trapped, and in GaN such a one's emission came out 0.8 eV too low. At a charge of 0 the defect can capture an electron from the conduction-band bottom, which frees 2.66 eV. The atoms then move, by 0.4 amu^½ Å in mass-weighted distance, and give 0.22 eV to phonons, so the emission peaks at 2.44 eV. Of that relaxation, 0.13 eV is the correction for the cell's size, mostly for the ions' polarisation beyond it. The motion and its forces are only those within the cell. By the forces that set off that motion, the phonons' mean energy is 99 meV, and so the Huang–Rhys factor is 2.2. That makes the band 0.34 eV wide at half its height in the cold, and 0.35 eV at 300 K. The two states' parabolas cross 6.9 eV up, which is the classical barrier to capture without light. Any error in HSE06's gap passes into these energies.", "Only the nearest neighbours are listed, so longer bonds may be left out. HSE06 often makes so wide a gap too narrow, by a few tenths of an eV or, in the widest, by over 2 eV, so levels may lie further from one edge or both than is given, and one just inside the true gap may be missed. The edges' error also passes into the formation energies of charged states, and of those with a shallow or localised carrier."]}, "run_times": {"this_property": ["Our DFT code, r²SCAN single point (8 atoms, 128 k-points): 3 s on 4 vCPUs (AMD EPYC 9R45).", "Our DFT code, HSE06 single point with band energies (8 atoms, 128 k-points, bands at 4 k-points): 19 s on 16 vCPUs (Intel Xeon).", "Our DFT code, r²SCAN single point with band energies (8 atoms, 300 k-points, bands at 4 k-points): 5 s on 4 vCPUs (Intel Xeon 6975P-C).", "Our DFT code, r²SCAN DFPT Γ-point phonons, permittivity and Born charges with their ground state (8 atoms, 300 k-points, further k-points of its own for the field's response): 28 s on 4 vCPUs (AMD EPYC 9R45).", "pydefect, finite-size charge corrections, 12 runs: 2 to 5 s each on 4 vCPUs (AMD EPYC), summing to 32 s.", "Its runs, timed or not, include those on the perfect crystal, and any on an element, but not those behind its hull of competing phases."]}}